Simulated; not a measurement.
{"formula": "Pt8InAl2", "space_group": "C2/m", "property": "optical response and colour of a metal", "method": {"name": "r²SCAN", "program": "dft", "known_error": "In our tests on 21 metals, its reflectance near 633 nm missed the measured one by 4 percentage points in the median, but by 19 to 28 in copper, TiN and AuAl₂, and in an earlier test by 38 in VN."}, "notes": ["The spectrum is that of independent particles, without local fields or spin–orbit coupling. The free electrons' damping isn't calculated, but taken as 0.1 eV. The transitions between bands are smeared by 0.1 eV, and their lifetimes, which would smooth peaks and dips, are left out.", "A reflectance is a flat surface's at normal incidence, and the colour is that of its mirror reflection in daylight. They and ε are means over polarisations. The film is free-standing and has that mean ε, and the sunlight is AM1.5G. The sphere is far smaller than the wavelength, and a value for a range is a mean over photon energy.", "The lowest plasmon is taken as the first energy at which ε₁ rises through zero with an ε₂ under 2, or under 5 if that zero is sharp. The strongest peak of energy loss can lie far higher. Over 8 eV ε₁ often grazes zero, so the plasmon can be many eV wide, and another zero could have counted. Its energy hasn't been tested against measurement."], "structure": {"cell": {"a": 14.016, "b": 3.998, "c": 6.35, "beta": 107.71}, "sites": [["Pt", "4i", 0.101, 0, 0.4734], ["Pt", "4i", 0.1795, 0, 0.9335], ["Pt", "4i", 0.3435, 0, 0.7684], ["Pt", "4i", 0.4549, 0, 0.2766], ["In", "2a", 0, 0, 0], ["Al", "4i", 0.28, 0, 0.3434]], "relaxed_in": "r²SCAN", "starting_structure": "a calculated one from the Alexandria database"}, "values": {"unscreened_plasma_energy_of_free_electrons_eV": 3.96, "least_unscreened_plasma_energy_over_polarisations_eV": 3.54, "polarisation_of_plasmon_and_onset": "in the direction in which the crystal conducts best", "lowest_plasmon_eV": 22.81, "interband_onset_eV": null, "reflectance_percent": {"450 nm": 55, "550 nm": 60, "633 nm": 62, "650 nm": 63}, "permittivity_at_633_nm": {"ε1": -7.5, "ε2": 23}, "interband_ε2": {"0.5 eV": 83, "0.75 eV": 52, "1 eV": 45, "1.25 eV": 38, "1.5 eV": 32, "2 eV": 22, "3 eV": 12, "5 eV": 6.4}, "plasmonic_quality_−ε1/ε2_at_633_nm": 0.33, "colour_CIELAB": {"L*": 82, "a*": 0, "b*": 4, "C*": 4}, "sunlight_absorbed_by_an_opaque_piece_percent": 36, "daylight_through_a_10_nm_film_percent": 22, "width_of_hyperbolic_range_eV": 0.0, "absorption_of_a_small_sphere_in_water_um2_per_um3": {"400 to 700 nm": 17, "700 to 1350 nm": 4.1}, "mean_interband_ε2_from_800_to_2500_nm": 46}, "ground_state": {"method": "r²SCAN", "program": "dft", "energy_above_hull_meV_per_atom": 81, "magnetic_order": "none"}, "notes_on_the_results": {"notes": ["The free electrons' plasma energy is 3.96 eV (4.6 at 17° from c, 3.7 along b and 3.5 at 35° from a). The plasmon is given for light polarised in the direction in which the crystal conducts best. That polarisation's ε₁ first rises through zero at 4.73 eV, but with an ε₂ of 6.0 that is too damped to count as a plasmon. The lowest zero that is sharp, or has little loss, is the plasmon at 22.81 eV.", "For light polarised in the direction in which the crystal conducts best, the ε₂ of the transitions between bands is already over 1 at 0.3 eV, the lowest energy that is looked at, so no onset is given. A clear window, in which it stays under 1 just above the plasmon, is looked for only where the plasmon lies under 5 eV.", "At 633 nm, depending on the polarisation, the reflectance runs from 58 to 65%, a contrast of 6 points by the unrounded values.", "The absorption of a small sphere of it in water has no strong, clear peak between 0.5 and 5 eV, but rises to 59 μm² per μm³ by 5 eV. The sphere's plasmon needs ε₁ near −3.5 and a small ε₂.", "From 7.18 eV to 8 eV, the highest that is looked at, ε₁ is negative for one polarisation and positive for another, and that is the widest of several such stretches. But to count as hyperbolic it has to be larger in size than ε₂ in both, and no such range is 0.05 eV wide. Within that stretch it comes nearest at 7.36 eV, where ε is −0.37 + 6.4i at 15° from a and 0.38 + 5.9i at 33° from c."]}, "run_times": {"this_property": ["r²SCAN single point with independent-particle optics (11 atoms, 392 k-points, 196-point k-mesh for the optics, 175 bands, k·p interpolation between the k-points): 33 s on 16 vCPUs (AMD EPYC)."]}}